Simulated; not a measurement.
{"formula": "ScCoRu", "space_group": "Imma", "property": "plasma frequency and Fermi velocity", "method": {"name": "r²SCAN", "program": "The DFT code and BoltzTraP2 26.3.1", "known_error": "In our tests on 28 metals, its plasma frequencies missed the measured ones by 13% in the median and were mostly too high, most of all in the magnets Fe and FeSn, at 1.7 and 2.6 times the measured."}, "notes": ["BoltzTraP2 interpolated the bands from 595 irreducible k-points. The sums over the Fermi surface are at 300 K, without spin–orbit coupling. The plasma frequency is Drude's, unscreened. All electrons are taken to have one mean free path λ, which isn't calculated. Correlations that make electrons heavier are left out.", "These are the figures of the magnetic order that is given, and can change much with that order.", "The remaining notes are on the crystal's structure and ground state.", "r²SCAN puts the magnetic metals Cr, Fe and Co too low in energy beside many of their compounds, so one that has been made can seem unstable, most of all where that element is among its competing phases.", "r²SCAN can give a metal moments that are too large, or that the real one lacks, and can choose the wrong order."], "caution": "The crystal's structure or ground state is in some doubt; see the notes after the results.", "structure": {"cell": {"a": 5.078, "b": 5.096, "c": 6.979}, "sites": [["Sc", "4e", 0, 0.25, 0.6285], ["Co", "4c", 0.25, 0.25, 0.25], ["Ru", "4a", 0, 0, 0]], "relaxed_in": "r²SCAN", "starting_structure": "a calculated one, made by putting other elements into a structure from the Materials Project or the Crystallography Open Database and relaxing it with the learned potential PET-OMat"}, "values": {"plasma_frequency_eV": 3.77, "rms_fermi_velocity_1e5_m_per_s": 4.17, "resistivity_times_mean_free_path_1e-16_ohm_m2": 15.4, "lowest_plasma_frequency_eV": 2.97, "highest_plasma_frequency_eV": 4.28, "resistivity_times_mean_free_path_along_best_axis_1e-16_ohm_m2": 12.1, "resistivity_times_mean_free_path_along_worst_axis_1e-16_ohm_m2": 24.3}, "ground_state": {"method": "r²SCAN", "program": "dft", "energy_above_hull_meV_per_atom": 31, "magnetic_order": "antiferromagnetic", "kind_of_order_is_decided_in_this_method": false}, "notes_on_the_results": {"notes": ["The plasma frequency is 4.28 eV along b, 3.94 along c and 2.97 along a, with a root mean square of 3.77. On their own k-mesh, these sums have 0.47 states per eV and atom at the Fermi level.", "The resistivity times λ is 12.1 × 10⁻¹⁶ Ω m² along b, 14.0 along c and 24.3 along a, with a harmonic mean of 15.4.", "The remaining notes are on the crystal's structure and ground state.", "The magnetic order is undecided, since the lowest states are too close to rank with confidence."]}, "run_times": {"this_property": ["r²SCAN single point with band energies, 3 runs (6 atoms, 960 k-points, spin-polarised): from 47 s (bands at 205 k-points) to 89 s (bands at 595 k-points) on 16 vCPUs, summing to 3.3 min.", "BoltzTraP2, band interpolation and Boltzmann transport, 2 runs (6 atoms, 16 bands): 9 s (205 irreducible k-points) and 13 s (595 irreducible k-points) on 4 vCPUs (AMD EPYC).", "Together these used 54 vCPU-minutes."]}}